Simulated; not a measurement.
{"series": "Rh(hfac)(CO)2* → Rh(CF3C(O)CC(CF3)O)(CO)2* + H* (hfac is hexafluoroacetylacetonate, C5HO2F6) on Rh(111)", "what_changes": "the layer that covers the face", "about": "These values are gathered from the members' own records, and the series may have further members that aren't given here. A pair of members is compared in the methods that have both. The methods disagree on it if two put it in opposite orders, each by more than any stated margin, and it's otherwise too close to tell if one is within that margin. Signs are counted likewise. A percentage is null where the mean size is within the margin. Agreement between methods doesn't show that they're right.", "quantities": [{"quantity": "the top above the free molecule, in eV", "methods_and_checks": ["Plane-wave PAW DFT. rev-vdW-DF2 made the structures and vibrations, from starts that learned potentials proposed, and r²SCAN+rVV10, optB88-vdW and RPBE are single points on those structures. optB88-vdW is close kin to rev-vdW-DF2, so their agreement shows little. RPBE has no dispersion, so it binds large fragments too weakly, to the slab and to each other. A star marks what is adsorbed. Energies are electronic, with no zero-point energy unless they say so. PET-MAD ran with D3 dispersion. A covered cell keeps its whole layer, and no barrier to getting through that is counted. Against 15 barriers of small molecules on Ru, Rh, Ir and NiAl, derived from measurements (three are those of functionals that match molecular beams, one of them RPBE), the mean absolute error was 0.41 eV (46% of the mean size) in rev-vdW-DF2, 0.50 (55%) in r²SCAN+rVV10, 0.35 (39%) in optB88-vdW and 0.16 (18%) in RPBE. On average rev-vdW-DF2 put the 7 from the gas 0.56 eV (77%) too low, the 5 splittings on the surface 0.29 eV (31%) too low and the 3 recombinations 0.28 eV (22%) too high. In rev-vdW-DF2, 29 differences between them of over 0.2 eV (0.87 on average) were 58% off, and 86% had the right sign. So rev-vdW-DF2 missed our pass mark (0.2 eV and 25%, with differences under 50% off and 85% right in sign). RPBE met it. Trends between faces are barely tested. No measured case had a halogen, a precursor or a large ligand, or was on Mo or a silicide. That check is of clean faces. Among spectators only two values were checked, water's binding among O on Ru and CO's barrier to burning among O on Rh (with 0.44 of a layer, against the measured 0.5), and the mean absolute error was 0.18 eV (20% of the mean size) in rev-vdW-DF2, 0.33 (37%) in r²SCAN+rVV10, 0.18 (21%) in optB88-vdW and 0.27 (30%) in RPBE. These are too few for a pass."], "members": [{"member": "none", "rev-vdW-DF2": -2.02, "r²SCAN+rVV10": -2.78, "optB88-vdW": -1.92, "RPBE": 0.88}, {"member": "hfac*, 1 in the cell, or 0.6 a nm² (hfac is hexafluoroacetylacetonate, C5HO2F6)", "rev-vdW-DF2": -1.93, "r²SCAN+rVV10": -2.71, "optB88-vdW": -1.91, "RPBE": 1.18}, {"member": "CH3*, 4 in the cell, or 2.5 a nm²", "note": "Its own record lists doubts.", "rev-vdW-DF2": -1.98, "r²SCAN+rVV10": -2.54, "optB88-vdW": -2.28, "RPBE": 0.66}, {"member": "C2H5*, 7 in the cell, or 4.5 a nm²", "note": "Its own record lists doubts.", "rev-vdW-DF2": -0.74, "r²SCAN+rVV10": -1.48, "optB88-vdW": -0.69, "RPBE": 3.42}, {"member": "CO*, 9 in the cell, or 5.7 a nm²", "note": "Its own record lists doubts.", "rev-vdW-DF2": -1.1, "r²SCAN+rVV10": -2.02, "optB88-vdW": -1.24, "RPBE": 2.6}, {"member": "NH*, 9 in the cell, or 5.7 a nm²", "note": "Its own record lists doubts.", "rev-vdW-DF2": -0.73, "r²SCAN+rVV10": -1.49, "optB88-vdW": -0.63, "RPBE": 2.74}, {"member": "H*, 12 in the cell, or 7.6 a nm²", "rev-vdW-DF2": -1.72, "r²SCAN+rVV10": -2.46, "optB88-vdW": -1.61, "RPBE": 1.31}, {"member": "O*, 12 in the cell, or 7.6 a nm²", "note": "Its own record lists doubts. ", "rev-vdW-DF2": 0.61, "r²SCAN+rVV10": -0.12, "optB88-vdW": 0.51, "RPBE": 3.74}, {"member": "Si*, 16 in the cell, or 10.2 a nm²", "note": "Its own record lists doubts.", "rev-vdW-DF2": -2.27, "r²SCAN+rVV10": -3.08, "optB88-vdW": -2.3, "RPBE": -0.3}, {"member": "Al*, 18 in the cell, or 11.4 a nm²", "note": "Its own record lists doubts. ", "rev-vdW-DF2": -3.15, "r²SCAN+rVV10": -3.78, "optB88-vdW": -3.28, "RPBE": -0.82}, {"member": "Zn*, 25 in the cell, or 15.9 a nm²", "note": "Its own record lists doubts.", "rev-vdW-DF2": 1.68, "r²SCAN+rVV10": 1.12, "optB88-vdW": 1.52, "RPBE": 4.09}, {"member": "B*, 37 in the cell, or 23.5 a nm²", "note": "On the lowest proposed path DFT couldn't converge this step's saddle, so the barrier is only an estimate, which may be too high or too low. Its own record lists doubts. ", "r²SCAN+rVV10": -1.69, "optB88-vdW": -1.31, "RPBE": 0.89}]}]}